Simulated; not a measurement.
{"formula": "FeVSe3", "space_group": "P2_1", "property": "effective masses", "method": {"name": "r²SCAN+rVV10 without spin–orbit coupling or phonons, as the bare bands' conductivity masses, averaged over each edge's carriers at 300 K", "program": "The DFT code and BoltzTraP2 26.3.1"}, "notes": ["The layers lie in the ab plane.", "A carrier's mass is the harmonic mean over directions.", "The distance to the next band is the least at one k-point, among the states within 0.1 eV of the edge.", "The moments are held in their order, which a real crystal may have lost at 300 K. Another order, even of nearly the same energy, can halve or double a heavy mass.", "The remaining notes are on the crystal's structure and ground state.", "r²SCAN's large moments can open a gap in a chalcogenide or pnictide of Fe, Co or Ni that is really a metal, as FeSe is, though a real gap may also be over twice as wide.", "r²SCAN+rVV10 can choose the wrong magnetic order, or give one to a crystal that really has none."], "caution": "Some of these results are doubtful; see the notes after them.", "values": {"electron_mass_mₑ": 6.3, "electron_masses_by_direction_mₑ": {"at 14° from [10−1]": 4.7, "along b": 5.1, "at 34° from the normal to the bc plane": 15}, "electron_mass_within_layers_mₑ": 6.0, "electron_density_of_states_mass_mₑ": 13, "effective_density_of_conduction_states_at_300_K_per_cm3": 1.2e+21, "distance_to_the_next_conduction_band_of_its_spin_eV": 0.0, "hole_mass_mₑ": 4.2, "hole_masses_by_direction_mₑ": {"along b": 3.0, "at 3° from a": 3.4, "at 3° from the normal to the ab plane": 12}, "hole_mass_within_layers_mₑ": 3.2, "hole_density_of_states_mass_mₑ": 8.0, "effective_density_of_valence_states_at_300_K_per_cm3": 5.7e+20, "distance_to_the_next_valence_band_of_its_spin_eV": 0.0}, "structure": {"cell": {"a": 3.679, "b": 5.993, "c": 9.835, "beta": 99.27}, "sites": [["Fe", "2a", 0.1072, 0, 0.2372], ["V", "2a", 0.3094, 0.8736, 0.6708], ["Se", "2a", 0.1247, 0.6095, 0.2279], ["Se", "2a", 0.2433, 0.1615, 0.4585], ["Se", "2a", 0.4442, 0.6446, 0.885]], "relaxed_in": "r²SCAN+rVV10", "starting_structure": "a calculated one from the Alexandria database"}, "ground_state": {"method": "r²SCAN+rVV10", "program": "dft", "energy_above_hull_meV_per_atom": 71, "magnetic_order": "antiferromagnetic"}, "notes_on_the_results": {"notes": ["HSE06 puts a band edge in another valley, so the masses may differ from these.", "The gap of these bands, 0.45 eV, is well under HSE06's, 1.48, but HSE06 can overstate the gaps of such compounds, so either may be the nearer.", "The real crystal may be a metal, without these band edges.", "The magnetic cell is twice as large as the crystal's primitive cell. That folds the bands, so the next band can be the same one, brought from another wavevector.", "The remaining notes are on the crystal's structure and ground state.", "The crystal's relaxation began in space group Ama2 with 10 atoms in the primitive cell, and didn't keep that symmetry."], "on_the_method": {"known_error": "We have no test on magnets or on bands as narrow as its electrons' and holes', whose masses depend strongly on the functional, and whose real carriers often hop as small polarons."}}, "run_times": {"this_property": ["r²SCAN+rVV10 single point with band energies, 5 runs (20 atoms, 96 k-points, spin-polarised): from 3.4 min (bands at 262 k-points) to 16 min (bands at 320 k-points) on 16 vCPUs (Intel Xeon), summing to 35 min.", "r²SCAN+rVV10 single point with band energies (20 atoms, 96 k-points, bands at 2 k-points, spin-polarised): 5.0 min on 4 vCPUs (Intel Xeon).", "BoltzTraP2, band interpolation and Boltzmann transport (20 atoms, 18 bands, 592 irreducible k-points): 13 s on 4 vCPUs (Intel Xeon).", "Together these used 9.7 vCPU-hours."]}}